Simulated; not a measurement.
{"formula": "LiNbO3", "space_group": "R-3", "property": "Seebeck coefficient against doping and temperature", "of": {"carriers": "holes"}, "method": {"name": "Boltzmann equation at a constant relaxation time, on r²SCAN's bands with spin–orbit coupling", "program": "The DFT code and BoltzTraP2 26.3.1"}, "notes": ["BoltzTraP2 interpolated the bands from 263 k-points that symmetry leaves distinct, and misses further points near the edges by about 1 meV.", "Each mass is that of one parabolic band with as many holes and the same conductivity or Seebeck coefficient.", "The values without an axis are for grains of all orientations side by side.", "While one sign of carrier conducts, the coefficient depends on how the relaxation time changes with energy, and not on its length. The second set of values has scattering in proportion to the density of states, which in doped crystals missed measurements by more, nearly always falling short, and sometimes had the wrong sign.", "Doping only moves the Fermi level in the static crystal's bands, which is crude at 10²¹ per cm³. Phonon drag and polarons are left out, and whether the crystal can be so doped or so heated isn't calculated.", "The remaining notes are on the crystal's structure and ground state.", "A real form can lie above another if it is made at high pressure or temperature. DFT can also misrank two forms, as r²SCAN puts rutile above anatase, and hcp Co above bcc.", "In a wide-gap oxide of Ti, V, Nb, Ta, Mo or W, the gap in r²SCAN is typically 0 to 15% below the measured edge of absorption, by our tests."], "caution": "Some of these results are doubtful; see the notes after them.", "values": {"net_doping_per_cm3": [1e+18, 1e+19, 1e+20, 1e+21], "seebeck_coefficient_microvolt_per_K": {"300 K": [753, 555, 358, 170], "600 K": [829, 630, 432, 236], "900 K": [874, 676, 478, 281]}, "seebeck_coefficient_with_scattering_by_density_of_states_microvolt_per_K": {"300 K": [690, 492, 296, 116], "600 K": [776, 578, 380, 185], "900 K": [828, 630, 431, 234]}, "seebeck_coefficient_by_axis_microvolt_per_K": {"a": {"300 K": [757, 559, 362, 174], "600 K": [831, 632, 434, 238], "900 K": [874, 676, 478, 281]}, "c": {"300 K": [736, 538, 340, 152], "600 K": [820, 622, 424, 229], "900 K": [874, 676, 477, 281]}}, "conductivity_over_relaxation_time_1e18_per_ohm_m_s": {"300 K": [0.012, 0.12, 1.2, 11], "600 K": [0.0079, 0.079, 0.78, 7.3], "900 K": [0.0053, 0.053, 0.52, 5.0]}, "conductivity_over_relaxation_time_by_axis_1e18_per_ohm_m_s": {"a": {"300 K": [0.015, 0.15, 1.5, 14], "600 K": [0.0098, 0.098, 0.97, 9.1], "900 K": [0.0065, 0.065, 0.65, 6.2]}, "c": {"300 K": [0.0072, 0.072, 0.71, 6.1], "600 K": [0.0041, 0.041, 0.41, 3.7], "900 K": [0.0027, 0.027, 0.27, 2.5]}}, "fermi_level_below_the_valence_band_top_eV": {"300 K": [-0.16, -0.1, -0.04, 0.03], "600 K": [-0.39, -0.28, -0.16, -0.03], "900 K": [-0.65, -0.47, -0.29, -0.11]}, "conductivity_mass_in_electron_masses": {"300 K": [2.3, 2.3, 2.3, 2.5], "600 K": [3.6, 3.6, 3.6, 3.9], "900 K": [5.4, 5.4, 5.4, 5.7]}, "seebeck_mass_in_electron_masses": {"300 K": [7.5, 7.5, 7.5, 7.3], "600 K": [6.7, 6.7, 6.7, 6.5], "900 K": [6.4, 6.4, 6.4, 6.3]}, "highest_power_factor_over_relaxation_time_1e10_W_per_m_K2_s": {"300 K": 32, "600 K": 41, "900 K": 39}, "doping_at_that_power_factor_per_cm3": {"300 K": 1e+21, "600 K": 1e+21, "900 K": 1e+21}, "seebeck_coefficient_at_that_power_factor_microvolt_per_K": {"300 K": 170, "600 K": 236, "900 K": 281}, "gap_of_these_bands_eV": 4.42}, "structure": {"cell": {"a": 5.209, "c": 14.218}, "sites": [["Li", "6c", 0, 0, 0.1432], ["Nb", "6c", 0, 0, 0.3562], ["O", "18f", 0.0289, 0.3173, 0.2556]], "relaxed_in": "r²SCAN", "starting_structure": "a measured one from the Crystallography Open Database"}, "ground_state": {"method": "r²SCAN", "program": "dft", "energy_above_hull_meV_per_atom": 31, "magnetic_order": "none"}, "notes_on_the_results": {"notes": ["The bands have a gap of 4.42 eV, against a gap of 4.42 eV without spin–orbit coupling.", "Within 0.3 eV of their top, the valence bands have maxima at a point near k = (0.52, −0.48, 0.36) (6 valleys), at a point near k = (0.2, −0.19, 1.25) (one valley, 0.18 eV lower), at the zone-boundary point k = (0.5, 0, 0.5) (3 valleys, 0.18 eV lower), at a point near k = (0.5, −0.04, 0.29) (6 valleys, 0.23 eV lower) and further off at other points. Here k is in the reciprocal axes of the conventional cell. Valleys with a barrier of under 15 meV between them count as one.", "The highest power factor is sought among the dopings of 10¹⁷ to 10²¹ per cm³ that give the coefficient the carriers' own sign, and leave the Fermi level within 0.5 eV of the gap. At 300, 600 and 900 K it is still rising at one of those limits.", "The remaining notes are on the crystal's structure and ground state.", "The crystal lies 31 meV per atom above another structure of this formula, a measured one (COD 2101175) in space group R3c."], "on_the_method": {"known_error": "In our only tests with gaps over 1 eV in r²SCAN, on three oxides and TiCoSb, whose gaps reach 2.2 eV, it fell short of all 14 measured coefficients, typically by a third."}}, "run_times": {"this_property": ["r²SCAN+SOC single point with band energies, 2 runs (10 atoms, 98 k-points): 8 s (bands at 60 k-points) and 22 s (bands at 235 k-points) on 16 vCPUs.", "BoltzTraP2, band interpolation and Boltzmann transport (10 atoms, 14 bands, 263 irreducible k-points): 9 s on 4 vCPUs (AMD EPYC).", "BoltzTraP2, band interpolation and search for valleys (10 atoms, 14 bands, 263 irreducible k-points): 3 s on 4 vCPUs (AMD EPYC).", "Together these used 8.8 vCPU-minutes."]}}